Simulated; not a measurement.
{"series": "In on the Hf site of amorphous HfO₂ in a stack of amorphous HfO₂ on amorphous InGa₃Zn₂O₈, by its depth at interface 1, amorphous InGa₃Zn₂O₈ under amorphous HfO₂", "what_changes": "its depth, and with it the local bonds and strain, and the potential of any built-in field, which in a glass is an accident of this small cell", "about": "These values are gathered from the members' own records, and the series may have further members that aren't given here. A pair of members is compared in the methods that have both. The methods disagree on it if two put it in opposite orders, each by more than any stated margin, and it's otherwise too close to tell if one is within that margin. Signs are counted likewise. A percentage is null where the mean size is within the margin. Agreement between methods doesn't show that they're right.", "quantities": [{"quantity": "the level +1/0, in eV over the valence edge of amorphous InGa₃Zn₂O₈", "methods_and_checks": ["Plane-wave PAW DFT, with waves that fade out about a cutoff of 510 eV and end at 561, the one k-point (¼, ¼, ¼) and 0.01 eV of Gaussian smearing. The meta-GGA r²SCAN and the screened hybrid HSE06 each relaxed all the atoms, at a fixed lattice. Each cell is a periodic stack of 200 to 350 atoms or so, and a charge's images are corrected for in a model of layered dielectrics. Each charge has the lowest form that a search found near that site with the charge kept at the defect. Where a level lies outside the stack's gap, one of its charges is only metastable, and may lie several eV over a form that gives its carrier to the bands. A layer's band edges are calculated apart, in the same functional on a k-mesh, and lined up by the potential at its inner atoms. They are the bulk material's, and lack a thin layer's confinement, though a monolayer's are those of the lone sheet. A crystal's have r²SCAN's shift from spin–orbit coupling, which nothing else has, and a glass's lie in the tails of its bands. Against 10 measured levels of dangling bonds at Si and SiC under SiO₂, HSE06 was 0.58 eV off on average (28% of the gap). That failed our check, as it did no better between like cases than predicting no change. On Si its +1/0 levels were on average 0.31 eV too low (28%), and its 0/−1 levels 0.13 eV too high (12%). On SiC those of a C adatom over a second-layer C, which may not be the measured centre, were 2.01 eV too high (62%). Against 46 measured levels of main-group defects in bulk crystals, placed in the middle of such stacks' channels, HSE06 gave a value for 43, and was 0.13 eV off on average (7% of the gap). That missed our marks, but beat predicting no change between like cases. Against 24 measured levels of transition metals placed likewise, HSE06 was 0.18 eV off on average (13% of the gap). That passed our check. Against 9 measured levels in insulators, which are less surely assigned, HSE06 gave a value for 7, and was 0.54 eV off on average (8% of the insulator's calculated gap), mostly too low. That missed our marks, but beat predicting no change between like cases. Against 36 measured valence offsets at insulators, HSE06 was 0.73 eV off on average (36% of their size), mostly too low. That missed our marks, but beat predicting no change between like cases. HSE06's isotropic hyperfine couplings were a median of 22% from 9 measured ones. That missed our marks, but beat predicting no change between like cases."], "members": [{"member": "0.4 Å into the amorphous HfO₂ from interface 1, amorphous InGa₃Zn₂O₈ under amorphous HfO₂ (at Hf161, which was bonded to six O)", "note": "In HSE06 these two charges are never the lowest together. In HSE06's charge +1 the stack's own anions have bonded to each other (O114–O137), which takes two holes. A level that makes such a bond may be the stack's own, and the search reaches it beside only some defects. In HSE06's charge +1 the atoms that have moved or rebonded reach nearly or right across the cell, so that form may need its own periodic images. A cell of twice the area gave no check of it.", "HSE06": 2.27, "HISS": 2.69, "TASK": 1.12}, {"member": "1.8 Å into the amorphous HfO₂ from interface 1, amorphous InGa₃Zn₂O₈ under amorphous HfO₂ (at Hf178, which was bonded to six O)", "note": "In HSE06 these two charges are never the lowest together. In HSE06's charge +1 the stack's own anions have bonded to each other (O88–O202), which takes two holes. A level that makes such a bond may be the stack's own, and the search reaches it beside only some defects.", "HSE06": 2.12, "HISS": 2.59, "TASK": 1.16, "r²SCAN": 1.08}, {"member": "5.7 Å into the amorphous HfO₂ from interface 1, amorphous InGa₃Zn₂O₈ under amorphous HfO₂ (at Hf180, which was bonded to seven O)", "note": "In HSE06 these two charges are never the lowest together. In HSE06's charge +1 the stack's own anions have bonded to each other (O64–O239), which takes two holes. A level that makes such a bond may be the stack's own, and the search reaches it beside only some defects.", "HSE06": 2.12, "HISS": 2.77, "TASK": 0.84, "r²SCAN": 0.9}], "agreement": {"margin": 0.05, "HISS against HSE06": {"on_each_member's_sign": {"agree": 3, "disagree": 0}, "on_each_pair's_order": {"agree": 1, "disagree": 1, "too_close_to_tell": 1}, "mean_difference": 0.513, "mean_absolute_difference_as_percent_of_the_mean_size": 23.7, "mean_absolute_difference_in_changes_between_members_as_percent_of_their_mean_size": 153.3}, "TASK against HSE06": {"on_each_member's_sign": {"agree": 3, "disagree": 0}, "on_each_pair's_order": {"agree": 1, "disagree": 0, "too_close_to_tell": 2}, "mean_difference": -1.13, "mean_absolute_difference_as_percent_of_the_mean_size": 52.1, "mean_absolute_difference_in_changes_between_members_as_percent_of_their_mean_size": 213.3}, "r²SCAN against HSE06": {"on_each_member's_sign": {"agree": 2, "disagree": 0}, "on_each_pair's_order": {"agree": 0, "disagree": 0, "too_close_to_tell": 1}, "mean_difference": -1.13, "mean_absolute_difference_as_percent_of_the_mean_size": 53.3, "mean_absolute_difference_in_changes_between_members_as_percent_of_their_mean_size": null}}}, {"quantity": "the level +1/−1, in eV over the valence edge of amorphous InGa₃Zn₂O₈", "methods_and_checks": ["Plane-wave PAW DFT, with waves that fade out about a cutoff of 510 eV and end at 561, the one k-point (¼, ¼, ¼) and 0.01 eV of Gaussian smearing. The meta-GGA r²SCAN and the screened hybrid HSE06 each relaxed all the atoms, at a fixed lattice. Each cell is a periodic stack of 200 to 350 atoms or so, and a charge's images are corrected for in a model of layered dielectrics. Each charge has the lowest form that a search found near that site with the charge kept at the defect. Where a level lies outside the stack's gap, one of its charges is only metastable, and may lie several eV over a form that gives its carrier to the bands. A layer's band edges are calculated apart, in the same functional on a k-mesh, and lined up by the potential at its inner atoms. They are the bulk material's, and lack a thin layer's confinement, though a monolayer's are those of the lone sheet. A crystal's have r²SCAN's shift from spin–orbit coupling, which nothing else has, and a glass's lie in the tails of its bands. Against 10 measured levels of dangling bonds at Si and SiC under SiO₂, HSE06 was 0.58 eV off on average (28% of the gap). That failed our check, as it did no better between like cases than predicting no change. On Si its +1/0 levels were on average 0.31 eV too low (28%), and its 0/−1 levels 0.13 eV too high (12%). On SiC those of a C adatom over a second-layer C, which may not be the measured centre, were 2.01 eV too high (62%). Against 46 measured levels of main-group defects in bulk crystals, placed in the middle of such stacks' channels, HSE06 gave a value for 43, and was 0.13 eV off on average (7% of the gap). That missed our marks, but beat predicting no change between like cases. Against 24 measured levels of transition metals placed likewise, HSE06 was 0.18 eV off on average (13% of the gap). That passed our check. Against 9 measured levels in insulators, which are less surely assigned, HSE06 gave a value for 7, and was 0.54 eV off on average (8% of the insulator's calculated gap), mostly too low. That missed our marks, but beat predicting no change between like cases. Against 36 measured valence offsets at insulators, HSE06 was 0.73 eV off on average (36% of their size), mostly too low. That missed our marks, but beat predicting no change between like cases. HSE06's isotropic hyperfine couplings were a median of 22% from 9 measured ones. That missed our marks, but beat predicting no change between like cases."], "members": [{"member": "0.4 Å into the amorphous HfO₂ from interface 1, amorphous InGa₃Zn₂O₈ under amorphous HfO₂ (at Hf161, which was bonded to six O)", "note": "In HSE06's charge +1 the stack's own anions have bonded to each other (O114–O137), which takes two holes. A level that makes such a bond may be the stack's own, and the search reaches it beside only some defects. In HSE06's charge +1 the atoms that have moved or rebonded reach nearly or right across the cell, so that form may need its own periodic images. A cell of twice the area gave no check of it.", "HSE06": 1.79, "HISS": 2.29, "TASK": 0.76, "r²SCAN": 0.85}, {"member": "1.8 Å into the amorphous HfO₂ from interface 1, amorphous InGa₃Zn₂O₈ under amorphous HfO₂ (at Hf178, which was bonded to six O)", "note": "In HSE06's charge +1 the stack's own anions have bonded to each other (O88–O202), which takes two holes. A level that makes such a bond may be the stack's own, and the search reaches it beside only some defects.", "HSE06": 1.78, "HISS": 2.31, "TASK": 0.67, "r²SCAN": 0.82}, {"member": "5.7 Å into the amorphous HfO₂ from interface 1, amorphous InGa₃Zn₂O₈ under amorphous HfO₂ (at Hf180, which was bonded to seven O)", "note": "In HSE06's charge +1 the stack's own anions have bonded to each other (O64–O239), which takes two holes. A level that makes such a bond may be the stack's own, and the search reaches it beside only some defects.", "HSE06": 1.67, "HISS": 2.18, "TASK": 0.63, "r²SCAN": 0.71}], "agreement": {"margin": 0.05, "HISS against HSE06": {"on_each_member's_sign": {"agree": 3, "disagree": 0}, "on_each_pair's_order": {"agree": 2, "disagree": 0, "too_close_to_tell": 1}, "mean_difference": 0.513, "mean_absolute_difference_as_percent_of_the_mean_size": 29.4, "mean_absolute_difference_in_changes_between_members_as_percent_of_their_mean_size": 25.0}, "TASK against HSE06": {"on_each_member's_sign": {"agree": 3, "disagree": 0}, "on_each_pair's_order": {"agree": 1, "disagree": 0, "too_close_to_tell": 2}, "mean_difference": -1.06, "mean_absolute_difference_as_percent_of_the_mean_size": 60.7, "mean_absolute_difference_in_changes_between_members_as_percent_of_their_mean_size": 66.7}, "r²SCAN against HSE06": {"on_each_member's_sign": {"agree": 3, "disagree": 0}, "on_each_pair's_order": {"agree": 2, "disagree": 0, "too_close_to_tell": 1}, "mean_difference": -0.953, "mean_absolute_difference_as_percent_of_the_mean_size": 54.6, "mean_absolute_difference_in_changes_between_members_as_percent_of_their_mean_size": 16.7}}}, {"quantity": "the level 0/−1, in eV over the valence edge of amorphous InGa₃Zn₂O₈", "methods_and_checks": ["Plane-wave PAW DFT, with waves that fade out about a cutoff of 510 eV and end at 561, the one k-point (¼, ¼, ¼) and 0.01 eV of Gaussian smearing. The meta-GGA r²SCAN and the screened hybrid HSE06 each relaxed all the atoms, at a fixed lattice. Each cell is a periodic stack of 200 to 350 atoms or so, and a charge's images are corrected for in a model of layered dielectrics. Each charge has the lowest form that a search found near that site with the charge kept at the defect. Where a level lies outside the stack's gap, one of its charges is only metastable, and may lie several eV over a form that gives its carrier to the bands. A layer's band edges are calculated apart, in the same functional on a k-mesh, and lined up by the potential at its inner atoms. They are the bulk material's, and lack a thin layer's confinement, though a monolayer's are those of the lone sheet. A crystal's have r²SCAN's shift from spin–orbit coupling, which nothing else has, and a glass's lie in the tails of its bands. Against 10 measured levels of dangling bonds at Si and SiC under SiO₂, HSE06 was 0.58 eV off on average (28% of the gap). That failed our check, as it did no better between like cases than predicting no change. On Si its +1/0 levels were on average 0.31 eV too low (28%), and its 0/−1 levels 0.13 eV too high (12%). On SiC those of a C adatom over a second-layer C, which may not be the measured centre, were 2.01 eV too high (62%). Against 46 measured levels of main-group defects in bulk crystals, placed in the middle of such stacks' channels, HSE06 gave a value for 43, and was 0.13 eV off on average (7% of the gap). That missed our marks, but beat predicting no change between like cases. Against 24 measured levels of transition metals placed likewise, HSE06 was 0.18 eV off on average (13% of the gap). That passed our check. Against 9 measured levels in insulators, which are less surely assigned, HSE06 gave a value for 7, and was 0.54 eV off on average (8% of the insulator's calculated gap), mostly too low. That missed our marks, but beat predicting no change between like cases. Against 36 measured valence offsets at insulators, HSE06 was 0.73 eV off on average (36% of their size), mostly too low. That missed our marks, but beat predicting no change between like cases. HSE06's isotropic hyperfine couplings were a median of 22% from 9 measured ones. That missed our marks, but beat predicting no change between like cases."], "members": [{"member": "0.4 Å into the amorphous HfO₂ from interface 1, amorphous InGa₃Zn₂O₈ under amorphous HfO₂ (at Hf161, which was bonded to six O)", "note": "In HSE06 these two charges are never the lowest together. In HSE06's charge +1 the stack's own anions have bonded to each other (O114–O137), which takes two holes. A level that makes such a bond may be the stack's own, and the search reaches it beside only some defects. In HSE06's charge +1 the atoms that have moved or rebonded reach nearly or right across the cell, so that form may need its own periodic images. A cell of twice the area gave no check of it.", "HSE06": 1.32, "HISS": 1.89, "TASK": 0.4}, {"member": "1.5 Å into the amorphous HfO₂ from interface 1, amorphous InGa₃Zn₂O₈ under amorphous HfO₂ (at Hf174, which was bonded to five O)", "HSE06": 0.73, "HISS": 1.11, "TASK": 0.1}, {"member": "1.8 Å into the amorphous HfO₂ from interface 1, amorphous InGa₃Zn₂O₈ under amorphous HfO₂ (at Hf178, which was bonded to six O)", "note": "In HSE06 these two charges are never the lowest together. In HSE06's charge +1 the stack's own anions have bonded to each other (O88–O202), which takes two holes. A level that makes such a bond may be the stack's own, and the search reaches it beside only some defects.", "HSE06": 1.44, "HISS": 2.03, "TASK": 0.19, "r²SCAN": 0.56}, {"member": "5.7 Å into the amorphous HfO₂ from interface 1, amorphous InGa₃Zn₂O₈ under amorphous HfO₂ (at Hf180, which was bonded to seven O)", "note": "In HSE06 these two charges are never the lowest together. In HSE06's charge +1 the stack's own anions have bonded to each other (O64–O239), which takes two holes. A level that makes such a bond may be the stack's own, and the search reaches it beside only some defects.", "HSE06": 1.22, "HISS": 1.59, "TASK": 0.43, "r²SCAN": 0.52}], "agreement": {"margin": 0.05, "HISS against HSE06": {"on_each_member's_sign": {"agree": 4, "disagree": 0}, "on_each_pair's_order": {"agree": 6, "disagree": 0}, "mean_difference": 0.477, "mean_absolute_difference_as_percent_of_the_mean_size": 40.6, "mean_absolute_difference_in_changes_between_members_as_percent_of_their_mean_size": 38.1}, "TASK against HSE06": {"on_each_member's_sign": {"agree": 4, "disagree": 0}, "on_each_pair's_order": {"agree": 3, "disagree": 2, "too_close_to_tell": 1}, "mean_difference": -0.897, "mean_absolute_difference_as_percent_of_the_mean_size": 76.2, "mean_absolute_difference_in_changes_between_members_as_percent_of_their_mean_size": 89.2}, "r²SCAN against HSE06": {"on_each_member's_sign": {"agree": 2, "disagree": 0}, "on_each_pair's_order": {"agree": 0, "disagree": 0, "too_close_to_tell": 1}, "mean_difference": -0.79, "mean_absolute_difference_as_percent_of_the_mean_size": 59.4, "mean_absolute_difference_in_changes_between_members_as_percent_of_their_mean_size": 81.8}}}, {"quantity": "the formation energy of charge +1, in eV, with atoms exchanged with their elements and the Fermi level at the valence edge of amorphous InGa₃Zn₂O₈", "methods_and_checks": ["Plane-wave PAW DFT, with waves that fade out about a cutoff of 510 eV and end at 561, the one k-point (¼, ¼, ¼) and 0.01 eV of Gaussian smearing. The meta-GGA r²SCAN and the screened hybrid HSE06 each relaxed all the atoms, at a fixed lattice. Each cell is a periodic stack of 200 to 350 atoms or so, and a charge's images are corrected for in a model of layered dielectrics. Each charge has the lowest form that a search found near that site with the charge kept at the defect. Where a level lies outside the stack's gap, one of its charges is only metastable, and may lie several eV over a form that gives its carrier to the bands. A layer's band edges are calculated apart, in the same functional on a k-mesh, and lined up by the potential at its inner atoms. They are the bulk material's, and lack a thin layer's confinement, though a monolayer's are those of the lone sheet. A crystal's have r²SCAN's shift from spin–orbit coupling, which nothing else has, and a glass's lie in the tails of its bands. Against 10 measured levels of dangling bonds at Si and SiC under SiO₂, HSE06 was 0.58 eV off on average (28% of the gap). That failed our check, as it did no better between like cases than predicting no change. On Si its +1/0 levels were on average 0.31 eV too low (28%), and its 0/−1 levels 0.13 eV too high (12%). On SiC those of a C adatom over a second-layer C, which may not be the measured centre, were 2.01 eV too high (62%). Against 46 measured levels of main-group defects in bulk crystals, placed in the middle of such stacks' channels, HSE06 gave a value for 43, and was 0.13 eV off on average (7% of the gap). That missed our marks, but beat predicting no change between like cases. Against 24 measured levels of transition metals placed likewise, HSE06 was 0.18 eV off on average (13% of the gap). That passed our check. Against 9 measured levels in insulators, which are less surely assigned, HSE06 gave a value for 7, and was 0.54 eV off on average (8% of the insulator's calculated gap), mostly too low. That missed our marks, but beat predicting no change between like cases. Against 36 measured valence offsets at insulators, HSE06 was 0.73 eV off on average (36% of their size), mostly too low. That missed our marks, but beat predicting no change between like cases. HSE06's isotropic hyperfine couplings were a median of 22% from 9 measured ones. That missed our marks, but beat predicting no change between like cases."], "members": [{"member": "0.4 Å into the amorphous HfO₂ from interface 1, amorphous InGa₃Zn₂O₈ under amorphous HfO₂ (at Hf161, which was bonded to six O)", "note": "In HSE06's charge +1 the stack's own anions have bonded to each other (O114–O137), which takes two holes. A level that makes such a bond may be the stack's own, and the search reaches it beside only some defects. In HSE06's charge +1 the atoms that have moved or rebonded reach nearly or right across the cell, so that form may need its own periodic images. A cell of twice the area gave no check of it.", "HSE06": 5.47, "HISS": 5.24, "r²SCAN": 6.3}, {"member": "1.8 Å into the amorphous HfO₂ from interface 1, amorphous InGa₃Zn₂O₈ under amorphous HfO₂ (at Hf178, which was bonded to six O)", "note": "In HSE06's charge +1 the stack's own anions have bonded to each other (O88–O202), which takes two holes. A level that makes such a bond may be the stack's own, and the search reaches it beside only some defects.", "HSE06": 5.56, "HISS": 5.36, "r²SCAN": 6.39}, {"member": "5.7 Å into the amorphous HfO₂ from interface 1, amorphous InGa₃Zn₂O₈ under amorphous HfO₂ (at Hf180, which was bonded to seven O)", "note": "In HSE06's charge +1 the stack's own anions have bonded to each other (O64–O239), which takes two holes. A level that makes such a bond may be the stack's own, and the search reaches it beside only some defects.", "HSE06": 6.12, "HISS": 5.83, "r²SCAN": 6.99}], "agreement": {"margin": 0.05, "all methods": {"on_each_member's_sign": {"agree": 3, "disagree": 0}, "on_each_pair's_order": {"agree": 3, "disagree": 0}}, "HISS against HSE06": {"on_each_member's_sign": {"agree": 3, "disagree": 0}, "on_each_pair's_order": {"agree": 3, "disagree": 0}, "mean_difference": -0.24, "mean_absolute_difference_as_percent_of_the_mean_size": 4.2, "mean_absolute_difference_in_changes_between_members_as_percent_of_their_mean_size": 13.8}, "r²SCAN against HSE06": {"on_each_member's_sign": {"agree": 3, "disagree": 0}, "on_each_pair's_order": {"agree": 3, "disagree": 0}, "mean_difference": 0.843, "mean_absolute_difference_as_percent_of_the_mean_size": 14.8, "mean_absolute_difference_in_changes_between_members_as_percent_of_their_mean_size": 6.2}}}, {"quantity": "the formation energy of charge 0, in eV, with atoms exchanged with their elements", "methods_and_checks": ["Plane-wave PAW DFT, with waves that fade out about a cutoff of 510 eV and end at 561, the one k-point (¼, ¼, ¼) and 0.01 eV of Gaussian smearing. The meta-GGA r²SCAN and the screened hybrid HSE06 each relaxed all the atoms, at a fixed lattice. Each cell is a periodic stack of 200 to 350 atoms or so, and a charge's images are corrected for in a model of layered dielectrics. Each charge has the lowest form that a search found near that site with the charge kept at the defect. Where a level lies outside the stack's gap, one of its charges is only metastable, and may lie several eV over a form that gives its carrier to the bands. A layer's band edges are calculated apart, in the same functional on a k-mesh, and lined up by the potential at its inner atoms. They are the bulk material's, and lack a thin layer's confinement, though a monolayer's are those of the lone sheet. A crystal's have r²SCAN's shift from spin–orbit coupling, which nothing else has, and a glass's lie in the tails of its bands. Against 10 measured levels of dangling bonds at Si and SiC under SiO₂, HSE06 was 0.58 eV off on average (28% of the gap). That failed our check, as it did no better between like cases than predicting no change. On Si its +1/0 levels were on average 0.31 eV too low (28%), and its 0/−1 levels 0.13 eV too high (12%). On SiC those of a C adatom over a second-layer C, which may not be the measured centre, were 2.01 eV too high (62%). Against 46 measured levels of main-group defects in bulk crystals, placed in the middle of such stacks' channels, HSE06 gave a value for 43, and was 0.13 eV off on average (7% of the gap). That missed our marks, but beat predicting no change between like cases. Against 24 measured levels of transition metals placed likewise, HSE06 was 0.18 eV off on average (13% of the gap). That passed our check. Against 9 measured levels in insulators, which are less surely assigned, HSE06 gave a value for 7, and was 0.54 eV off on average (8% of the insulator's calculated gap), mostly too low. That missed our marks, but beat predicting no change between like cases. Against 36 measured valence offsets at insulators, HSE06 was 0.73 eV off on average (36% of their size), mostly too low. That missed our marks, but beat predicting no change between like cases. HSE06's isotropic hyperfine couplings were a median of 22% from 9 measured ones. That missed our marks, but beat predicting no change between like cases."], "members": [{"member": "0.4 Å into the amorphous HfO₂ from interface 1, amorphous InGa₃Zn₂O₈ under amorphous HfO₂ (at Hf161, which was bonded to six O)", "note": "In HSE06's charge +1 the stack's own anions have bonded to each other (O114–O137), which takes two holes. A level that makes such a bond may be the stack's own, and the search reaches it beside only some defects. In HSE06's charge +1 the atoms that have moved or rebonded reach nearly or right across the cell, so that form may need its own periodic images. A cell of twice the area gave no check of it.", "HSE06": 7.73, "HISS": 7.93}, {"member": "1.5 Å into the amorphous HfO₂ from interface 1, amorphous InGa₃Zn₂O₈ under amorphous HfO₂ (at Hf174, which was bonded to five O)", "HSE06": 8.14, "HISS": 8.51}, {"member": "1.8 Å into the amorphous HfO₂ from interface 1, amorphous InGa₃Zn₂O₈ under amorphous HfO₂ (at Hf178, which was bonded to six O)", "note": "In HSE06's charge +1 the stack's own anions have bonded to each other (O88–O202), which takes two holes. A level that makes such a bond may be the stack's own, and the search reaches it beside only some defects.", "HSE06": 7.69, "HISS": 7.95, "r²SCAN": 7.47}, {"member": "5.7 Å into the amorphous HfO₂ from interface 1, amorphous InGa₃Zn₂O₈ under amorphous HfO₂ (at Hf180, which was bonded to seven O)", "note": "In HSE06's charge +1 the stack's own anions have bonded to each other (O64–O239), which takes two holes. A level that makes such a bond may be the stack's own, and the search reaches it beside only some defects.", "HSE06": 8.24, "HISS": 8.6, "r²SCAN": 7.89}], "agreement": {"margin": 0.05, "all methods": {"on_each_member's_sign": {"agree": 4, "disagree": 0}, "on_each_pair's_order": {"agree": 5, "disagree": 0, "too_close_to_tell": 1}}, "HISS against HSE06": {"on_each_member's_sign": {"agree": 4, "disagree": 0}, "on_each_pair's_order": {"agree": 5, "disagree": 0, "too_close_to_tell": 1}, "mean_difference": 0.297, "mean_absolute_difference_as_percent_of_the_mean_size": 3.7, "mean_absolute_difference_in_changes_between_members_as_percent_of_their_mean_size": 29.6}, "r²SCAN against HSE06": {"on_each_member's_sign": {"agree": 2, "disagree": 0}, "on_each_pair's_order": {"agree": 1, "disagree": 0}, "mean_difference": -0.285, "mean_absolute_difference_as_percent_of_the_mean_size": 3.6, "mean_absolute_difference_in_changes_between_members_as_percent_of_their_mean_size": 23.6}}}, {"quantity": "the formation energy of charge −1, in eV, with atoms exchanged with their elements and the Fermi level at the valence edge of amorphous InGa₃Zn₂O₈", "methods_and_checks": ["Plane-wave PAW DFT, with waves that fade out about a cutoff of 510 eV and end at 561, the one k-point (¼, ¼, ¼) and 0.01 eV of Gaussian smearing. The meta-GGA r²SCAN and the screened hybrid HSE06 each relaxed all the atoms, at a fixed lattice. Each cell is a periodic stack of 200 to 350 atoms or so, and a charge's images are corrected for in a model of layered dielectrics. Each charge has the lowest form that a search found near that site with the charge kept at the defect. Where a level lies outside the stack's gap, one of its charges is only metastable, and may lie several eV over a form that gives its carrier to the bands. A layer's band edges are calculated apart, in the same functional on a k-mesh, and lined up by the potential at its inner atoms. They are the bulk material's, and lack a thin layer's confinement, though a monolayer's are those of the lone sheet. A crystal's have r²SCAN's shift from spin–orbit coupling, which nothing else has, and a glass's lie in the tails of its bands. Against 10 measured levels of dangling bonds at Si and SiC under SiO₂, HSE06 was 0.58 eV off on average (28% of the gap). That failed our check, as it did no better between like cases than predicting no change. On Si its +1/0 levels were on average 0.31 eV too low (28%), and its 0/−1 levels 0.13 eV too high (12%). On SiC those of a C adatom over a second-layer C, which may not be the measured centre, were 2.01 eV too high (62%). Against 46 measured levels of main-group defects in bulk crystals, placed in the middle of such stacks' channels, HSE06 gave a value for 43, and was 0.13 eV off on average (7% of the gap). That missed our marks, but beat predicting no change between like cases. Against 24 measured levels of transition metals placed likewise, HSE06 was 0.18 eV off on average (13% of the gap). That passed our check. Against 9 measured levels in insulators, which are less surely assigned, HSE06 gave a value for 7, and was 0.54 eV off on average (8% of the insulator's calculated gap), mostly too low. That missed our marks, but beat predicting no change between like cases. Against 36 measured valence offsets at insulators, HSE06 was 0.73 eV off on average (36% of their size), mostly too low. That missed our marks, but beat predicting no change between like cases. HSE06's isotropic hyperfine couplings were a median of 22% from 9 measured ones. That missed our marks, but beat predicting no change between like cases."], "members": [{"member": "0.4 Å into the amorphous HfO₂ from interface 1, amorphous InGa₃Zn₂O₈ under amorphous HfO₂ (at Hf161, which was bonded to six O)", "note": "In HSE06's charge +1 the stack's own anions have bonded to each other (O114–O137), which takes two holes. A level that makes such a bond may be the stack's own, and the search reaches it beside only some defects. In HSE06's charge +1 the atoms that have moved or rebonded reach nearly or right across the cell, so that form may need its own periodic images. A cell of twice the area gave no check of it.", "HSE06": 9.05, "HISS": 9.81, "r²SCAN": 8.0}, {"member": "1.5 Å into the amorphous HfO₂ from interface 1, amorphous InGa₃Zn₂O₈ under amorphous HfO₂ (at Hf174, which was bonded to five O)", "HSE06": 8.87, "HISS": 9.61, "r²SCAN": 7.86}, {"member": "1.8 Å into the amorphous HfO₂ from interface 1, amorphous InGa₃Zn₂O₈ under amorphous HfO₂ (at Hf178, which was bonded to six O)", "note": "In HSE06's charge +1 the stack's own anions have bonded to each other (O88–O202), which takes two holes. A level that makes such a bond may be the stack's own, and the search reaches it beside only some defects.", "HSE06": 9.12, "HISS": 9.98, "r²SCAN": 8.03}, {"member": "5.7 Å into the amorphous HfO₂ from interface 1, amorphous InGa₃Zn₂O₈ under amorphous HfO₂ (at Hf180, which was bonded to seven O)", "note": "In HSE06's charge +1 the stack's own anions have bonded to each other (O64–O239), which takes two holes. A level that makes such a bond may be the stack's own, and the search reaches it beside only some defects.", "HSE06": 9.46, "HISS": 10.18, "r²SCAN": 8.41}], "agreement": {"margin": 0.05, "all methods": {"on_each_member's_sign": {"agree": 4, "disagree": 0}, "on_each_pair's_order": {"agree": 5, "disagree": 0, "too_close_to_tell": 1}}, "HISS against HSE06": {"on_each_member's_sign": {"agree": 4, "disagree": 0}, "on_each_pair's_order": {"agree": 6, "disagree": 0}, "mean_difference": 0.77, "mean_absolute_difference_as_percent_of_the_mean_size": 8.4, "mean_absolute_difference_in_changes_between_members_as_percent_of_their_mean_size": 23.9}, "r²SCAN against HSE06": {"on_each_member's_sign": {"agree": 4, "disagree": 0}, "on_each_pair's_order": {"agree": 5, "disagree": 0, "too_close_to_tell": 1}, "mean_difference": -1.05, "mean_absolute_difference_as_percent_of_the_mean_size": 11.5, "mean_absolute_difference_in_changes_between_members_as_percent_of_their_mean_size": 13.0}}}]}